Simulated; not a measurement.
{"material": "AgNb₀.₇₅Sb₀.₂₅O₃/LaAl₀.₇₅Sc₀.₂₅O₃ on SrTiO₃(001)", "family": "junctions of perovskite oxides", "design": {"substrate": "SrTiO3", "face": "001", "first": "AgNb0.75Sb0.25O3", "second": "LaAl0.75Sc0.25O3"}, "junction": "AgNb₀.₇₅Sb₀.₂₅O₃/LaAl₀.₇₅Sc₀.₂₅O₃ on SrTiO₃(001)", "structure": "perovskite", "substrate": "SrTiO₃", "face": "(001)", "method": {"program": "dft", "version": "0.2.0 for most permittivities and relaxations of superlattices", "settings": "PAW at 520 eV. Each layer is relaxed in r²SCAN as a strained bulk crystal. Its band edges are those of a dielectric-dependent hybrid, which is PBE0 with its share of exact exchange set once to the inverse of the layer's electronic permittivity in r²SCAN. r²SCAN adds the shifts from a finer k-mesh and from spin–orbit coupling. The potentials at the atoms of an r²SCAN superlattice line up the two layers, whose middles are held while the interfaces relax, and the barriers are the mean of its two interfaces'."}, "check_against_measurements": {"summary": "The barrier for holes was compared with five measured junctions (Schafranek et al., 2011; Treske et al., 2015; Baniecki et al., 2017; Kim et al., 2019; Hoffmann et al., 2026), which are too few for a verdict. Two of the five are photoemission values that their authors think 0.3 and 0.4 eV too small, and two more junctions were left out since laboratories disagree. Its mean error was 0.58 eV in a value, more than the measured values' mean size of 0.34 eV, and 0.43 eV in a change between two junctions, which beats predicting no change (0.73 eV) only through one of the five. Two barriers calculated as 1.1 eV were measured as 0.16 and 0.30 eV, and one calculated as −0.54 eV as 0.15 eV. HSE06, which hadn't been chosen beforehand, did better on the same five, with 0.37 eV in a value and 0.16 eV in a change. The barrier for electrons did worse than predicting no change, with a mean error of 1.2 eV on six junctions, whose values were derived from valence offsets and gaps, or from tunnelling fits that their authors call underestimates (Kim et al., 2017 and 2019; Cho et al., 2021). Alloys and the gaps are unchecked.", "properties": {"barrier for holes": {"bar": "missed, with too few cases, an error in a change of 0.43 eV, against a bar of 0.35 and 0.73 for predicting no change, and an error in a value of 0.58 eV, against a bar of 0.17", "least_change_taken_as_resolved": "0.75 eV"}}, "failed": {"barrier for electrons": "an error in a change of 0.83 eV, against a bar of 0.13 and 0.27 for predicting no change"}}, "warnings": "An alloy is one small ordered cell, the interfaces are undoped, and the atoms don't vibrate. Whether a layer could be grown, or would relax its strain, separate or take another structure, is untested. Each bulk layer keeps a centre of inversion, so a ferroelectric is calculated unpolarised. The superlattice's free planes can polarise. In five junctions with a titanate, barring their moves in the plane changed the r²SCAN line-up by up to 0.05 eV. Relaxed in the DFT code's r²SCAN, eleven alloys' lattice constants lay from 0.1% below to 0.8% above the interpolated ones, so an alloy's strains can be out by that much. Two B cations in equal amounts are in rock-salt order, whose gap may be far from a random alloy's. The layers share an AO plane at one interface and a BO₂ plane at the other, and the barriers are the mean of the two. Those planes leave no charge even where the cations' valences differ, so any electron gas is left out.", "definitions": "The barrier for electrons is the second layer's conduction edge less the first's, and that for holes is the first's valence edge less the second's. Of the four methods, the last is the result, and the only one that the check against measurements speaks of. The substrate only sets the lattice in the plane. Strain is positive under tension, against a lattice that in an alloy is interpolated linearly between calculated ones.", "barriers_from_the_first_layer_into_the_second_eV": {"r²SCAN": {"electrons": 2.801, "holes": 0.115}, "HSE06": {"electrons": 2.911, "holes": 0.014}, "dielectric-dependent hybrid": {"electrons": 3.043, "holes": 0.43}, "that hybrid with spin–orbit coupling": {"electrons": 3.05, "holes": 0.507}}, "calculated_alignment": "straddling (type I)", "layers": [{"material": "AgNb₀.₇₅Sb₀.₂₅O₃", "is_an_ordered_model_of_an_alloy": true, "strains_along_the_cell_vectors_in_the_plane_percent": [-0.41, -0.41], "principal_strains_in_the_plane_percent": [-0.41, -0.41], "strain_along_the_growth_percent": 0.22, "mean_bonds_A": {"Nb–O": 1.989, "Sb–O": 1.984}, "mean_B_O_B_angles_degrees": {"in the plane": 159.1, "across the plane": 161.2}, "electronic_permittivity_r2scan": 6.3, "share_of_exact_exchange": 0.159, "orbitals_of_the_edges_r2scan": {"valence": {"O 2p": 0.424, "Ag 4d": 0.57}, "conduction": {"Nb 4d": 0.971, "Ag 4d": 0.023}}, "gap_eV": {"r²SCAN": 1.667, "HSE06": 2.68, "dielectric-dependent hybrid": 2.64, "that hybrid with spin–orbit coupling": 2.557}, "structure_before_relaxing_A": {"symbols": ["O", "O", "O", "O", "O", "O", "O", "O", "O", "O", "O", "O", "Nb", "Nb", "Nb", "Sb", "Ag", "Ag", "Ag", "Ag"], "cell": [[5.524, 0.0, 0.0], [0.0, 5.524, 0.0], [0.0, 0.0, 7.86358]], "positions": [[1.2429, 1.5191, -0.196606], [4.0049, 1.2429, 0.196606], [1.5191, 4.2811, -0.196606], [4.2811, 4.0049, 0.196606], [0.276177, 0.0, 1.965895], [2.485823, 2.762, 1.965895], [1.5191, 1.2429, 4.128395], [4.2811, 1.5191, 3.735184], [1.2429, 4.0049, 4.128395], [4.0049, 4.2811, 3.735184], [-0.276177, 0.0, 5.897685], [3.038177, 2.762, 5.897685], [0.0, 0.0, 0.0], [2.762, 2.762, 0.0], [0.0, 0.0, 3.93179], [2.762, 2.762, 3.93179], [2.762, 0.0, 1.965895], [0.0, 2.762, 1.965895], [2.762, 0.0, 5.897685], [0.0, 2.762, 5.897685]]}, "structure_after_relaxing_A": {"symbols": ["O", "O", "O", "O", "O", "O", "O", "O", "O", "O", "O", "O", "Nb", "Nb", "Nb", "Sb", "Ag", "Ag", "Ag", "Ag"], "cell": [[5.524, 0.0, 0.0], [0.0, 5.524, 0.0], [-0.002428, 0.130893, 7.861298]], "positions": [[1.183358, 1.707488, 7.640746], [3.945773, 1.186802, 0.220686], [1.5758, 4.468091, 7.640612], [4.338214, 3.947405, 0.220552], [0.309577, 0.037678, 1.967102], [2.421971, 2.797934, 1.971889], [1.580005, 1.255586, 4.174734], [4.332573, 1.642536, 3.689177], [1.188999, 4.012357, 4.17212], [3.941568, 4.399307, 3.686564], [5.211995, 0.093215, 5.894196], [3.099601, 2.856959, 5.889409], [-0.0, -0.0, 0.0], [2.762, 2.762, -0.0], [-0.001214, 0.065447, 3.930649], [2.760786, 2.827447, 3.930649], [2.741198, 0.033481, 1.953352], [0.001114, 2.804661, 1.961879], [2.780374, 0.097412, 5.907946], [-0.003542, 2.850232, 5.899419]]}}, {"material": "LaAl₀.₇₅Sc₀.₂₅O₃", "is_an_ordered_model_of_an_alloy": true, "strains_along_the_cell_vectors_in_the_plane_percent": [1.26, 1.26], "principal_strains_in_the_plane_percent": [1.26, 1.26], "strain_along_the_growth_percent": -0.69, "mean_bonds_A": {"Al–O": 1.93, "Sc–O": 2.064}, "mean_B_O_B_angles_degrees": {"in the plane": 162.9, "across the plane": 162.8}, "electronic_permittivity_r2scan": 4.47, "share_of_exact_exchange": 0.223, "orbitals_of_the_edges_r2scan": {"valence": {"O 2p": 0.933, "La 5p": 0.009, "La 5d": 0.043, "La 4f": 0.01}, "conduction": {"O 2s": 0.04, "O 2p": 0.048, "La 5d": 0.674, "La 4f": 0.231}}, "gap_eV": {"r²SCAN": 4.583, "HSE06": 5.605, "dielectric-dependent hybrid": 6.112, "that hybrid with spin–orbit coupling": 6.115}, "structure_before_relaxing_A": {"symbols": ["O", "O", "O", "O", "O", "O", "O", "O", "O", "O", "O", "O", "Al", "Al", "Al", "Sc", "La", "La", "La", "La"], "cell": [[5.524, 0.0, 0.0], [0.0, 5.524, 0.0], [0.0, 0.0, 7.657034]], "positions": [[1.2429, 1.5191, -0.191414], [4.0049, 1.2429, 0.191414], [1.5191, 4.2811, -0.191414], [4.2811, 4.0049, 0.191414], [0.276217, 0.0, 1.914259], [2.485783, 2.762, 1.914259], [1.2429, 1.5191, 4.019931], [4.0049, 1.2429, 3.637103], [1.5191, 4.2811, 4.019931], [4.2811, 4.0049, 3.637103], [-0.276217, 0.0, 5.742776], [3.038217, 2.762, 5.742776], [0.0, 0.0, 0.0], [2.762, 2.762, 0.0], [0.0, 0.0, 3.828517], [2.762, 2.762, 3.828517], [2.762, 0.0, 1.914259], [0.0, 2.762, 1.914259], [2.762, 0.0, 5.742776], [0.0, 2.762, 5.742776]]}, "structure_after_relaxing_A": {"symbols": ["O", "O", "O", "O", "O", "O", "O", "O", "O", "O", "O", "O", "Al", "Al", "Al", "Sc", "La", "La", "La", "La"], "cell": [[5.524, 0.0, 0.0], [0.0, 5.524, 0.0], [0.006828, 0.05521, 7.661596]], "positions": [[1.436899, 1.37551, 7.432902], [4.204449, 1.430508, 0.164171], [1.326379, 4.148702, 7.497425], [4.093929, 4.2037, 0.228694], [0.289424, 0.081759, 1.887525], [2.48357, 2.732942, 1.811436], [1.093432, 1.576587, 4.044787], [3.983291, 1.118242, 3.65869], [1.547537, 4.460969, 4.002906], [4.437396, 4.002623, 3.616809], [5.241404, -0.026548, 5.774071], [3.047258, 2.846269, 5.85016], [0.0, -0.0, 0.0], [2.762, 2.762, -0.0], [0.003414, 0.027605, 3.830798], [2.765414, 2.789605, 3.830798], [2.757638, -0.008678, 1.867897], [0.008068, 2.724718, 1.86314], [2.77319, 0.063889, 5.793699], [-0.00124, 2.854493, 5.798457]]}}], "superlattice": {"thicknesses_A": {"AgNb₀.₇₅Sb₀.₂₅O₃": 21.6, "LaAl₀.₇₅Sc₀.₂₅O₃": 24.9}, "atoms_held": [1, 3, 6, 8, 11, 14, 17, 20, 23, 26, 29, 31, 34, 36, 39, 42, 45, 48, 51, 53, 56, 59, 63, 66, 70, 73, 76, 79, 82, 85, 89, 92, 95, 98, 102, 105, 108, 111, 115, 118], "structure_before_relaxing_A": {"symbols": ["O", "O", "O", "O", "O", "O", "O", "O", "O", "O", "O", "O", "O", "O", "O", "O", "O", "O", "O", "O", "O", "O", "O", "O", "O", "O", "O", "O", "O", "O", "O", "O", "O", "Nb", "Nb", "Nb", "Nb", "Nb", "Nb", "Nb", "Nb", "Sb", "Sb", "Sb", "Ag", "Ag", "Ag", "Ag", "Ag", "Ag", "Ag", "Ag", "Ag", "Ag", "Ag", "O", "O", "O", "O", "O", "O", "O", "O", "O", "O", "O", "O", "O", "O", "O", "O", "O", "O", "O", "O", "O", "O", "O", "O", "O", "O", "O", "O", "O", "O", "O", "O", "O", "O", "O", "O", "O", "O", "O", "Al", "Al", "Al", "Al", "Al", "Al", "Al", "Al", "Al", "Al", "Sc", "Sc", "Sc", "La", "La", "La", "La", "La", "La", "La", "La", "La", "La", "La", "La", "La"], "cell": [[5.524, 0.0, 0.0], [0.0, 5.524, 0.0], [0.015514, 0.539388, 46.518756]], "positions": [[1.2013, 2.115983, 46.298205], [1.183358, 1.707488, 7.640746], [1.18093, 1.838381, 15.502044], [3.943345, 1.317695, 8.081984], [3.940917, 1.448588, 15.943282], [1.593742, 4.876586, 46.298071], [1.5758, 4.468091, 7.640612], [1.573372, 4.598984, 15.50191], [4.335786, 4.078298, 8.08185], [4.333358, 4.209191, 15.943148], [0.309577, 0.037678, 1.967102], [0.307149, 0.168571, 9.8284], [0.304721, 0.299464, 17.689698], [2.421971, 2.797934, 1.971889], [2.419543, 2.928827, 9.833187], [2.417115, 3.05972, 17.694485], [1.580005, 1.255586, 4.174734], [1.577577, 1.386479, 12.036032], [1.575149, 1.517372, 19.89733], [4.332573, 1.642536, 3.689177], [4.330145, 1.773429, 11.550475], [4.327717, 1.904322, 19.411773], [1.188999, 4.012357, 4.17212], [1.186571, 4.14325, 12.033418], [1.184143, 4.274143, 19.894716], [3.941568, 4.399307, 3.686564], [3.93914, 4.5302, 11.547862], [3.936712, 4.661093, 19.40916], [5.211995, 0.093215, 5.894196], [5.209567, 0.224108, 13.755494], [3.099601, 2.856959, 5.889409], [3.097173, 2.987852, 13.750707], [3.094745, 3.118745, 21.612005], [-0.0, -0.0, 0.0], [5.521572, 0.130893, 7.861298], [5.519144, 0.261786, 15.722596], [2.759572, 2.892893, 7.861298], [2.757144, 3.023786, 15.722596], [5.522786, 0.065447, 3.930649], [5.520358, 0.19634, 11.791947], [5.51793, 0.327233, 19.653245], [2.760786, 2.827447, 3.930649], [2.758358, 2.95834, 11.791947], [2.75593, 3.089233, 19.653245], [2.741198, 0.033481, 1.953352], [2.73877, 0.164374, 9.81465], [2.736342, 0.295267, 17.675948], [0.001114, 2.804661, 1.961879], [5.522686, 2.935554, 9.823177], [5.520258, 3.066447, 17.684475], [2.780374, 0.097412, 5.907946], [2.777946, 0.228305, 13.769244], [5.520458, 2.850232, 5.899419], [5.51803, 2.981125, 13.760717], [5.515602, 3.112018, 21.622015], [1.425101, 1.694058, 23.305274], [1.431929, 1.749268, 30.96687], [1.438757, 1.804478, 38.628466], [4.199479, 1.804266, 23.698139], [4.206307, 1.859476, 31.359735], [4.213135, 1.914686, 39.021331], [4.204449, 1.430508, 0.164171], [1.314581, 4.46725, 23.369797], [1.321409, 4.52246, 31.031393], [1.328237, 4.57767, 38.692989], [4.088959, 4.577458, 23.762662], [4.095787, 4.632668, 31.424258], [4.102615, 4.687878, 39.085854], [4.093929, 4.2037, 0.228694], [0.284454, 0.455517, 25.421493], [0.291282, 0.510727, 33.083089], [0.29811, 0.565937, 40.744685], [2.4786, 3.1067, 25.345404], [2.485428, 3.16191, 33.007], [2.492256, 3.21712, 40.668596], [1.088462, 1.950345, 27.578755], [1.09529, 2.005555, 35.240351], [1.102118, 2.060765, 42.901947], [3.978321, 1.492, 27.192658], [3.985149, 1.54721, 34.854254], [3.991977, 1.60242, 42.51585], [1.542567, 4.834727, 27.536874], [1.549395, 4.889937, 35.19847], [1.556223, 4.945147, 42.860066], [4.432426, 4.376381, 27.150777], [4.439254, 4.431591, 34.812373], [4.446082, 4.486801, 42.473969], [5.229606, 0.292, 21.646443], [5.236434, 0.34721, 29.308039], [5.243262, 5.92642, 36.969635], [5.25009, 5.98163, 44.631231], [3.042288, 3.220027, 29.384128], [3.049116, 3.275237, 37.045724], [3.055944, 3.330447, 44.70732], [5.51903, 0.373758, 23.533968], [5.525858, 0.428968, 31.195564], [5.532686, 0.484178, 38.85716], [2.75703, 3.135758, 23.533968], [2.763858, 3.190968, 31.195564], [2.770686, 3.246178, 38.85716], [2.762, 2.762, -0.0], [5.522444, 0.401363, 27.364766], [5.529272, 0.456573, 35.026362], [5.5361, 0.511783, 42.687958], [2.760444, 3.163363, 27.364766], [2.767272, 3.218573, 35.026362], [2.7741, 3.273783, 42.687958], [2.752668, 0.36508, 25.401865], [2.759496, 0.42029, 33.063461], [2.766324, 0.4755, 40.725057], [5.527098, 3.098476, 25.397108], [5.533926, 3.153686, 33.058704], [0.016754, 3.208896, 40.7203], [2.761392, 0.382437, 21.666071], [2.76822, 0.437647, 29.327667], [2.775048, 0.492857, 36.989263], [2.781876, 0.548067, 44.650859], [5.51779, 3.228251, 29.332425], [5.524618, 3.283461, 36.994021], [5.531446, 3.338671, 44.655617]]}, "structure_after_relaxing_A": {"symbols": ["O", "O", "O", "O", "O", "O", "O", "O", "O", "O", "O", "O", "O", "O", "O", "O", "O", "O", "O", "O", "O", "O", "O", "O", "O", "O", "O", "O", "O", "O", "O", "O", "O", "Nb", "Nb", "Nb", "Nb", "Nb", "Nb", "Nb", "Nb", "Sb", "Sb", "Sb", "Ag", "Ag", "Ag", "Ag", "Ag", "Ag", "Ag", "Ag", "Ag", "Ag", "Ag", "O", "O", "O", "O", "O", "O", "O", "O", "O", "O", "O", "O", "O", "O", "O", "O", "O", "O", "O", "O", "O", "O", "O", "O", "O", "O", "O", "O", "O", "O", "O", "O", "O", "O", "O", "O", "O", "O", "O", "Al", "Al", "Al", "Al", "Al", "Al", "Al", "Al", "Al", "Al", "Sc", "Sc", "Sc", "La", "La", "La", "La", "La", "La", "La", "La", "La", "La", "La", "La", "La"], "cell": [[5.524, 0.0, 0.0], [0.0, 5.524, 0.0], [0.015514, 0.539388, 46.518756]], "positions": [[1.411672, 1.934187, 46.223731], [1.183358, 1.707488, 7.640746], [1.170323, 1.854726, 15.536491], [3.943345, 1.317695, 8.081984], [3.901314, 1.43217, 15.958739], [1.390238, 4.668347, 46.254431], [1.5758, 4.468091, 7.640612], [1.578506, 4.609429, 15.491537], [4.335786, 4.078298, 8.08185], [4.370385, 4.183201, 15.933463], [0.365302, 0.021181, 2.012808], [0.307149, 0.168571, 9.8284], [0.28202, 0.256584, 17.689729], [2.390013, 2.717026, 1.95022], [2.419543, 2.928827, 9.833187], [2.435968, 3.136525, 17.710604], [1.563317, 1.25137, 4.20643], [1.577577, 1.386479, 12.036032], [1.651375, 1.507277, 19.868472], [4.341296, 1.625147, 3.694489], [4.330145, 1.773429, 11.550475], [4.368578, 1.972053, 19.41012], [1.192516, 4.013074, 4.182632], [1.186571, 4.14325, 12.033418], [1.214733, 4.336555, 19.963625], [3.952124, 4.387974, 3.666311], [3.93914, 4.5302, 11.547862], [3.87118, 4.781851, 19.536083], [5.180105, 0.07643, 5.913745], [5.209567, 0.224108, 13.755494], [3.088351, 2.857146, 5.879222], [3.097173, 2.987852, 13.750707], [3.069622, 3.124628, 21.598269], [-0.024225, 0.019265, 0.15716], [5.521572, 0.130893, 7.861298], [5.48806, 0.406533, 15.732957], [2.759572, 2.892893, 7.861298], [2.785004, 3.17326, 15.712081], [5.517344, 0.055999, 3.995024], [5.520358, 0.19634, 11.791947], [5.522939, 0.36481, 19.684909], [2.753314, 2.816448, 3.876668], [2.758358, 2.95834, 11.791947], [2.768673, 3.124104, 19.657879], [2.787864, 0.083854, 1.912899], [2.73877, 0.164374, 9.81465], [2.710046, 0.335796, 17.672093], [-0.006877, 2.821472, 1.905852], [5.522686, 2.935554, 9.823177], [5.552474, 3.115612, 17.707231], [2.760129, 0.088433, 5.897699], [2.777946, 0.228305, 13.769244], [5.504653, 2.83694, 5.885636], [5.51803, 2.981125, 13.760717], [5.524853, 3.106744, 21.845392], [1.435115, 1.683829, 23.376981], [1.431929, 1.749268, 30.96687], [1.435789, 1.808328, 38.631609], [4.109236, 1.713137, 23.708356], [4.206307, 1.859476, 31.359735], [4.208961, 1.914168, 39.025431], [4.148955, 1.434977, 0.129014], [1.384659, 4.527913, 23.371131], [1.321409, 4.52246, 31.031393], [1.329483, 4.581888, 38.692066], [4.092538, 4.56448, 23.704768], [4.095787, 4.632668, 31.424258], [4.104707, 4.688225, 39.086817], [4.09324, 4.171303, 0.182268], [0.251773, 0.421913, 25.421511], [0.291282, 0.510727, 33.083089], [0.300338, 0.566221, 40.738222], [2.493982, 3.148475, 25.333522], [2.485428, 3.16191, 33.007], [2.485381, 3.227286, 40.670809], [1.081922, 1.943424, 27.545478], [1.09529, 2.005555, 35.240351], [1.103746, 2.059747, 42.900754], [3.965405, 1.472835, 27.204566], [3.985149, 1.54721, 34.854254], [3.996637, 1.618565, 42.496218], [1.544058, 4.831102, 27.549666], [1.549395, 4.889937, 35.19847], [1.543328, 4.948552, 42.865223], [4.443876, 4.351172, 27.146747], [4.439254, 4.431591, 34.812373], [4.435548, 4.501672, 42.462047], [5.291453, 0.424284, 21.597153], [5.237874, 0.346573, 29.307245], [5.243262, 5.92642, 36.969635], [5.238698, 5.998939, 44.593406], [3.039728, 3.215192, 29.381177], [3.049116, 3.275237, 37.045724], [3.068182, 3.32238, 44.723197], [5.52833, 0.369692, 23.556684], [5.525858, 0.428968, 31.195564], [5.533132, 0.485999, 38.850983], [2.747422, 3.10424, 23.504767], [2.763858, 3.190968, 31.195564], [2.767542, 3.24884, 38.857162], [2.741149, 2.787767, 0.104543], [5.515306, 0.389932, 27.363027], [5.529272, 0.456573, 35.026362], [5.533779, 0.520206, 42.648945], [2.759454, 3.152284, 27.355593], [2.767272, 3.218573, 35.026362], [2.769953, 3.283528, 42.698631], [2.742664, 0.335705, 25.435834], [2.759496, 0.42029, 33.063461], [2.768156, 0.48036, 40.716318], [5.520556, 3.091143, 25.320744], [5.533926, 3.153686, 33.058704], [0.013891, 3.215509, 40.713008], [2.767523, 0.315562, 21.861996], [2.768281, 0.433307, 29.331865], [2.775048, 0.492857, 36.989263], [2.764656, 0.572885, 44.642041], [5.519305, 3.224914, 29.309531], [5.524618, 3.283461, 36.994021], [5.513148, 3.35423, 44.643465]]}}, "run_times": ["r²SCAN relaxation of a strained layer in the DFT code, 4 runs (20 atoms): 50 to 88 s each on 16 vCPUs (AMD EPYC, Intel Xeon).", "r²SCAN bands and permittivity of a strained layer in the DFT code, 2 runs (20 atoms): 205 to 213 s each on 16 vCPUs (Intel Xeon).", "r²SCAN, HSE06, dielectric-dependent hybrid and spin–orbit levels of a strained layer in the DFT code, 2 runs (20 atoms): 218 to 240 s each on 16 vCPUs (AMD EPYC, Intel Xeon).", "r²SCAN relaxation of the superlattice (120 atoms): 397 s on 16 vCPUs (Intel Xeon)."]}